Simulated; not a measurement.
{"formula": "LaAu2Zn", "space_group": "Pnma", "property": "electric field gradients and quadrupole couplings", "method": {"name": "r²SCAN", "program": "dft", "known_error": "These runs use's own PAW data, which differ from the ground state's."}, "notes": ["The gradients are for atoms at rest. Vzz is the tensor's principal value of largest size. A coupling is the size of eQVzz/h, for the isotope's tabulated quadrupole moment Q (Stone, IAEA, INDC(NDS)-0833, 2021).", "Spin–orbit coupling is left out, which can move the gradients at and beside Au. In our tests it moved some heavy elements' by next to nothing, and Bi's in Bi₂Se₃ by over half."], "caution": "Some of these results are doubtful; see the notes after them.", "structure": {"cell": {"a": 8.093, "b": 7.276, "c": 5.781}, "sites": [["La", "4c", 0.0463, 0.25, 0.1468], ["Au", "8d", 0.1817, 0.0548, 0.5989], ["Zn", "4c", 0.3856, 0.25, 0.8597]], "relaxed_in": "r²SCAN", "starting_structure": "a calculated one from the Open Quantum Materials Database"}, "values": {"sites": {"La": {"Vzz_1e21_V_per_m2": -7.32, "asymmetry": 0.93, "isotope": "139La", "quadrupole_coupling_size_MHz": 36.5, "highest_NQR_line_MHz": 7.09}, "Au": {"Vzz_1e21_V_per_m2": -20.6, "asymmetry": 0.18, "Vzz_axis": "at 44° to its shortest bond (to Zn)", "isotope": "197Au", "quadrupole_coupling_size_MHz": 272, "highest_NQR_line_MHz": 137}, "Zn": {"Vzz_1e21_V_per_m2": 3.19, "asymmetry": 0.39, "isotope": "67Zn", "quadrupole_coupling_size_MHz": 9.4, "highest_NQR_line_MHz": 2.74}}}, "ground_state": {"method": "r²SCAN", "program": "dft", "energy_above_hull_meV_per_atom": 19, "magnetic_order": "none"}, "notes_on_the_results": {"notes": ["By Löwdin's projections in the DFT code, Au's d orbitals hold 9.66 electrons, and dxy + dx²−y² − (dxz + dyz)/2 − dz² is +0.01, with z along the axis of Vzz. These counts move charge from anions to cations, so they compare only between sites with like neighbours, and to about 0.03 electron. A positive imbalance makes Vzz more positive, but uneven p orbitals, which aren't counted, often outweigh it.", "The gradient at Au is less sure than the known error says. Those of linear gold(I) were 11 to 38% too small, and those of square-planar gold(III) up to 1.9 mm/s off, most of all where the measured one is near zero.", "At La and Zn, a coarser mesh of k-points may change the gradient by up to a quarter, or by 0.04 × 10²¹ V/m² where it is small.", "Where the asymmetry is near 1, Vzz's sign and axis say little.", "The remaining notes are on the crystal's structure and ground state.", "The crystal lies 19 meV per atom above another structure of this formula, one built by analogy with a form of PrAu₂Zn, in space group Pnma too but with its atoms arranged differently."]}, "run_times": {"this_property": ["r²SCAN single point with electric field gradients (16 atoms, 588 k-points): 2.8 min on 4 vCPUs (Intel Xeon).", "r²SCAN single point with electric field gradients on a coarser k-mesh as a check (16 atoms, 280 k-points): 66 s on 4 vCPUs (Intel Xeon).", "r²SCAN single point (16 atoms, 280 k-points): 43 s on 16 vCPUs (Intel Xeon).", "Together these used 27 vCPU-minutes."]}}